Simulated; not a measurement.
{"formula": "PbC12N4H10Br2", "space_group": "P-1", "property": "refractive index and optical absorption", "method": {"name": "r²SCAN+rVV10 by independent particles, moved to HSE06's gap, without excitons, local fields, phonons or spin–orbit coupling", "program": "dft", "known_error": "In our tests on 54 crystals with direct gaps over 1.2 eV, it missed the refractive index measured below the gap by 3% on average, while Abbe numbers were about a quarter too high, and absorption near the edge was often only half the measured."}, "notes": ["Local fields would lower the index and the absorption most for light polarised perpendicular to its layers. In our tests on four layered semiconductors, that index less the one within the layers was 0.2 to 0.6 too high, so a large birefringence may be half the real one, and a small one many times too small or of the wrong sign. If p, d or f levels of Pb form a band edge, spin–orbit coupling mixes them, which can brighten a weak or forbidden transition, though not one that parity forbids, and can shrink the spread between polarisations.", "The onsets share the error of HSE06's gap. In our tests on 150 semiconductors to which it gave 1 to 4 eV, HSE06 missed the measured gap by 0.3 eV on average, and was up to about 1 eV too narrow in ionic ones.", "In our tests on five halides of Tl or Pb, HSE06's gap with the coupling was 0.4 to 1.0 eV narrower than the measured one.", "Coordinates of k are in the reciprocal axes of the conventional cell."], "caution": "Some of these results are doubtful; see the notes after them.", "values": {"refractive_index_at_long_wavelengths": 1.93, "electronic_permittivity": 3.72, "refractive_index_at_589_nm": 2.04, "refractive_index_at_589_nm_by_polarisation": {"at 37° from a": 1.73, "at 34° from b": 1.99, "at 38° from c": 2.36}, "birefringence_at_long_wavelengths": 0.48, "birefringence_at_589_nm": 0.622, "abbe_number": null, "onset_of_direct_absorption_at_1_per_μm_eV": 2.66, "onset_above_band_gap_eV": 0.16, "onset_of_direct_absorption_at_10_per_μm_eV": 3.57, "direct_absorption_at_589_nm_per_μm": 0, "efficiency_of_an_ideal_solar_cell_0.5_μm_thick_by_direct_absorption_percent": 7.0}, "structure": {"cell": {"a": 4.106, "b": 9.303, "c": 10.614, "alpha": 108.6, "beta": 94.8, "gamma": 91.84}, "sites": [["Pb", "1a", 0, 0, 0], ["C", "2i", 0.0389, 0.4074, 0.8062], ["C", "2i", 0.0929, 0.3061, 0.876], ["C", "2i", 0.1729, 0.6383, 0.3114], ["C", "2i", 0.2418, 0.5304, 0.3823], ["C", "2i", 0.2452, 0.8805, 0.2795], ["C", "2i", 0.3155, 0.7867, 0.3551], ["N", "2i", 0.0463, 0.8351, 0.1653], ["N", "2i", 0.4851, 0.5581, 0.4728], ["H", "2i", 0.088, 0.425, 0.3542], ["H", "2i", 0.1579, 0.5209, 0.8421], ["H", "2i", 0.2541, 0.3376, 0.9684], ["H", "2i", 0.3534, 0.9959, 0.3086], ["H", "2i", 0.4804, 0.8258, 0.446], ["Br", "2i", 0.4489, 0.7902, 0.8299]], "relaxed_in": "r²SCAN+rVV10", "starting_structure": "a measured one from the Crystallography Open Database"}, "ground_state": {"method": "r²SCAN+rVV10", "program": "dft", "energy_above_hull_meV_per_atom": 253, "magnetic_order": "none"}, "notes_on_the_results": {"notes": ["Every transition is moved up by 0.75 eV, which makes the least direct gap 2.55 eV, as in HSE06. The band gap in HSE06 is 2.49 eV, and without phonons nothing is absorbed between the two.", "The transition across r²SCAN+rVV10's least direct gap, at the zone-boundary point k = (0, 0.5, −0.5), is weak: its Kane energy 2|p|²/m is 0.04 eV, as a mean over polarisations. The first transition at that point whose mean Kane energy is 1 eV or more lies 1.08 eV higher.", "Some polarisation reaches 1 per μm at 2.58 eV, and at 3.72 eV all of them do, a spread of 1.14 eV. The first polarisation lies at 43° from b and the last at 47° from b, 51° apart. In between, the strongest absorption falls back to 0.96 per μm, at 2.82 eV.", "Up to 10 eV, the mean ε₂, smoothed, has peaks of 7.7 at 3.7 eV, 7.4 at 6.3 eV and 3.2 at 7.4 eV.", "The mean index rises by 0.1316 from 656 to 486 nm, for an Abbe number of 7.9, which doesn't count, since the crystal absorbs at or near those wavelengths.", "Sunlight (AM1.5G) offers 6.3 mA/cm² above the band gap of 2.49 eV, of which a film 500 nm thick on a mirror, with no reflection at its front, absorbs 3.5 by direct transitions. With only the radiative loss of a perfect absorber with that gap, a film's efficiency would be 7.0%.", "Spin–orbit coupling, which is left out, narrows the least direct gap by 0.06 eV, and may move the onsets by as much.", "The remaining notes are on the crystal's structure and ground state.", "Spin–orbit coupling narrows the gap in r²SCAN+rVV10 little, if at all. In our tests on such compounds of Pb, Bi or Po, that gap was typically 20 to 30% narrower than HSE06's, which may itself be too wide."]}, "run_times": {"this_property": ["HSE06 single point with band energies (29 atoms, 30 k-points, bands at 7 k-points): 38 s on 16 vCPUs (AMD EPYC).", "r²SCAN+rVV10 single point with independent-particle optics, 2 runs (29 atoms, 48 k-points): 25 s (1 k-point for the optics, 41 empty bands) and 4.7 min (84 empty bands) on 16 vCPUs (AMD EPYC).", "Together these used 91 vCPU-minutes."]}}